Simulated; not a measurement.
{"formula": "CaAgScS3", "space_group": "P2_1/m", "property": "point defect", "of": {"defect": "S vacancy", "site": ["S", "2e", 0.6905, 0.25, 0.9583]}, "method": {"name": "HSE06 supercell at one k-point, with the atoms held where r²SCAN left them after a search in PBEsol, and corrected for its size", "program": "VASP 6.6.1, with our DFT code for the band gap and the permittivities, and pydefect 0.10.1 for the correction", "known_error": "Seven anion vacancies' levels were 0.5 eV from measured ones on average."}, "notes": ["Charges from +2 to 0 were calculated, in a supercell of 48 atoms whose images lie 10.0 Å apart. There, at one mean-value k-point, away from Γ, VASP relaxed nine defect structures with PBEsol, and then, with r²SCAN, the best at each charge that the defect held. A relaxation stops, often at its first step in the second functional, once it is predicted to gain under 4 meV more in the first or 8 meV in the second, and that gain is counted. One that runs out of steps may have up to 50 meV left. The size correction (after Kumagai and Oba) uses a static permittivity of 16 to 30 by axis. Of three sites it is on the one that is lowest at a charge of +2, by 0.54 and 0.77 eV in PBEsol. Its other charges were started only there, and on another site its levels may differ.", "Only the nearest neighbours are listed, so longer bonds may be left out.", "The remaining notes are on the crystal's structure and ground state.", "r²SCAN puts Cu's and Ag's filled d levels too high, so such a compound's gap is typically 0.6 to 1.1 eV too narrow, and can close."], "caution": "Some of these results are doubtful; see the notes after them.", "values": {"host_band_gap_eV": 1.56, "stable_charges": [2, 0], "further_charges_may_be_stable": true, "transition_levels": [{"charges": "+2/0", "above_valence_band_eV": 0.3, "below_conduction_band_eV": 1.26}]}, "structure": {"cell": {"a": 7.275, "b": 3.821, "c": 9.247, "beta": 106.5}, "sites": [["Ag", "2e", 0.112, 0.25, 0.0909], ["Ca", "2e", 0.26, 0.25, 0.7899], ["Sc", "2e", 0.6886, 0.25, 0.6536], ["S", "2e", 0.0659, 0.25, 0.3445], ["S", "2e", 0.567, 0.25, 0.3654], ["S", "2e", 0.6905, 0.25, 0.9583]], "relaxed_in": "r²SCAN", "starting_structure": "a calculated one from the Open Quantum Materials Database"}, "ground_state": {"method": "r²SCAN", "program": "our DFT code", "energy_above_hull_meV_per_atom": 80, "magnetic_order": "none"}, "notes_on_the_results": {"notes": ["From another starting structure this defect rearranged the whole cell, so a lower form exists, its energies are upper limits, and its levels may be wrong.", "VASP then ran HSE06 on three of the defect's structures and on the perfect cell, with the atoms held. Those are the states that were stable in r²SCAN or might become so, and the hybrid hasn't tested any other charge. The valence-band top is the perfect cell's highest level, moved by r²SCAN's step from its k-point to the true top, and the gap of 1.6 eV is HSE06's by our DFT code.", "As the Fermi level rises through the gap, the defect's charge goes from +2 to 0. (+2/0) lies 0.30 eV above the valence-band top and 1.26 eV below the conduction-band bottom. It takes more than one electron at once, but there the charge +1 lies 0.09 eV higher, so near that a negative U isn't shown. No negative state was found to be stable in the gap.", "Counting from the valence-band top, the study from r²SCAN's energies, in the same gap, has (+2/0) at 0.23 eV.", "At a charge of +2, its 3 nearest Ag (at first 2.51 to 2.96 Å away) move by 0.1 to 0.3 Å outwards, its nearest Sc (at first 2.81 Å away) moves about 0.35 Å outwards, and its 2 nearest Ca (at first 2.95 Å away) move about 0.2 Å outwards. At a charge of 0, one Ag atom nearby moves 1.1 Å towards the site, and then has 3 S at 2.52 to 2.97 Å, 2 Ag at 2.72 Å and 1 Sc at 2.90 Å, while one other Ag atom moves 1.1 Å towards the site.", "No run was made at a negative charge, since the search stops where PBEsol shows no level of the defect's own for more electrons, so such a state isn't ruled out. That near the valence-band top, and at so high a charge, (+2/0) may not lie in the gap at all, given the error of the correction for the cell's size.", "The remark that a lower form exists rests on a run at a charge of +3, beyond the charges that were calculated here. So a further charge may be stable, but that doesn't show a lower form at any of these."]}, "run_times": {"this_property": ["Our DFT code, r²SCAN single point (12 atoms, 36 k-points): 8 s on 4 vCPUs (AMD EPYC).", "Our DFT code, HSE06 single point with band energies (12 atoms, 70 k-points, bands at 2 k-points): 2.1 min on 16 vCPUs (AMD EPYC).", "Our DFT code, r²SCAN single point with band energies (12 atoms, 80 k-points, bands at 4 k-points): 8 s on 4 vCPUs (AMD EPYC).", "Our DFT code, r²SCAN DFPT Γ-point phonons, permittivity and Born charges with their ground state (12 atoms, 96 k-points, further k-points of its own for the field's response): 1.7 min on 16 vCPUs (AMD EPYC).", "pydefect, finite-size charge corrections, 11 runs: 2 to 4 s each on 4 vCPUs (AMD EPYC), summing to 28 s.", "Its runs, timed or not, include those on the perfect crystal, and the semilocal search for the defect's structures."]}}